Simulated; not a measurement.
{"formula": "Ba2BiInSe5", "space_group": "Cmc2_1", "property": "relaxed structure and ground state", "method": {"name": "r²SCAN+rVV10", "program": "dft", "spin_orbit_shift_from": {"band gap": "r²SCAN+rVV10+SOC", "formation energy": "r²SCAN+rVV10+SOC"}, "in_general": "The crystal is relaxed with density functional theory in a plane-wave PAW code, using r²SCAN+rVV10, with spin. That is r²SCAN, a meta-GGA functional, with the nonlocal rVV10 term for dispersion forces. DFT starts from a learned potential's guess (PET-MAD or PET-OMat) where that lies near the starting structure, and from the starting structure too where the guess goes far. A few collinear magnetic orders are tried wherever a moment survives, and the relaxation keeps the starting symmetry unless such an order lowers it. All this is at 0 K, for perfectly ordered crystals, without zero-point energy, spin–orbit coupling or a Hubbard U."}, "values": {"volume_Å3_per_atom": 30.35, "density_g_per_cm3": 6.04, "formation_energy_eV_per_atom": -1.454, "cohesive_energy_eV_per_atom": 4.03, "band_gap_eV": 1.41, "least_direct_gap_eV": 1.66, "formation_energy_with_spin_orbit_eV_per_atom": -1.423, "band_gap_with_spin_orbit_eV": 1.31, "magnetic_order": "none"}, "structure": {"cell": {"a": 4.325, "b": 19.093, "c": 13.23}, "sites": [["Ba", "4a", 0, 0.1134, 0], ["Ba", "4a", 0, 0.129, 0.3735], ["Bi", "4a", 0, 0.2163, 0.6632], ["In", "4a", 0, 0.442, 0.2438], ["Se", "4a", 0, 0.045, 0.6322], ["Se", "4a", 0, 0.2847, 0.0177], ["Se", "4a", 0, 0.3125, 0.32], ["Se", "4a", 0, 0.3585, 0.6843], ["Se", "4a", 0, 0.4957, 0.914]], "relaxed_in": "r²SCAN+rVV10", "starting_structure": "a measured one from the Crystallography Open Database", "before_relaxation": {"space_group": "Cmc2_1", "cell": {"a": 4.328, "b": 19.117, "c": 13.181}, "sites": [["Ba", "4a", 0, 0.1128, 0], ["Ba", "4a", 0, 0.1284, 0.3758], ["Bi", "4a", 0, 0.218, 0.6638], ["In", "4a", 0, 0.4408, 0.2426], ["Se", "4a", 0, 0.0444, 0.6325], ["Se", "4a", 0, 0.2837, 0.0185], ["Se", "4a", 0, 0.3123, 0.321], ["Se", "4a", 0, 0.3587, 0.6855], ["Se", "4a", 0, 0.4965, 0.9127]]}}, "measured": ["Measured at an unlisted temperature: a = 4.328 Å, b = 19.117 Å and c = 13.181 Å (Lin et al., Journal of Materials Chemistry, 2012; COD 7215114). The relaxed volume is 0.2% larger. In the measured cell, the relaxed fractional coordinates put every atom within 0.04 Å of its measured place."], "notes_on_the_results": {"notes": ["Relaxed Ba₂BiInSe₅: space group Cmc2_1, 18 atoms in the primitive cell, 30.35 Å³ per atom, 6.04 g/cm³", "Neighbours: Ba1 and Ba2 have 8 Se at 3.26 to 3.78 Å. Bi has 6 Se at 2.73 to 3.30 Å [BiSe₆ octahedron, uneven bonds, angles 85 to 97°]. In has 4 Se (1 at 2.55, 2 at 2.63 and 1 at 2.67 Å) [InSe₄ tetrahedron, angles 96 to 117°]. Se1 has 2 In at 2.63 Å (111° apart), 1 Bi at 3.30 Å and 2 Ba at 3.49 and 3.78 Å. Se2 has 2 Bi at 2.90 Å (97° apart) and 3 Ba (1 at 3.28 and 2 at 3.32 Å). Se3 has 1 In at 2.67 Å, 2 Bi at 3.05 Å and 3 Ba (2 at 3.51 and 1 at 3.57 Å). Se4 has 1 Bi at 2.73 Å and 4 Ba (2 at 3.30 and 2 at 3.32 Å). Se5 has 1 In at 2.55 Å and 4 Ba (2 at 3.26 and 2 at 3.32 Å). The shortest Bi–In distance is 3.87 Å.", "Formation energy: −1.454 eV per atom, from bcc Ba (space group Im-3m), rhombohedral Bi (space group R-3m), fcc In (space group Fm-3m) and trigonal Se (space group P3_121).", "Magnetism: no moments survive from a start with parallel spins.", "Band gap (r²SCAN+rVV10): 1.41 eV, indirect, from a point near k = (0.26, 1, 0) to Γ. The least direct gap is 1.66 eV, at Γ. Here k is in the reciprocal axes of the conventional cell.", "Band gap in r²SCAN+rVV10, with spin–orbit coupling: 1.31 eV, against 1.41 eV without it. With it the least direct gap is 1.52 eV.", "In r²SCAN+rVV10 the coupling raises the formation energy by 0.031 eV per atom, to −1.423."]}, "run_times": {"this_calculation": ["r²SCAN+rVV10 single point, 2 runs (18 atoms): 31 s (10 k-points) and 95 s (20 k-points, spin-polarised) on 4 vCPUs (Intel Xeon).", "r²SCAN+rVV10 single point (18 atoms, 80 k-points): 14 s on 16 vCPUs (AMD EPYC).", "r²SCAN+rVV10 relaxation (18 atoms, 20 k-points, 7 steps): 17 s on 16 vCPUs (AMD EPYC).", "r²SCAN+rVV10 single point with band energies (18 atoms, 20 k-points, bands at 48 k-points): 18 s on 16 vCPUs (AMD EPYC).", "r²SCAN+rVV10 single point with band energies, 2 runs (18 atoms, 20 k-points, bands at 10 k-points): 34 to 51 s each on 4 vCPUs.", "r²SCAN+rVV10+SOC single point with band energies (18 atoms, 10 k-points, bands at 10 k-points): 40 s on 16 vCPUs (AMD EPYC).", "Together these used 38 vCPU-minutes."]}}